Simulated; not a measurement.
{"material": "amorphous Sb₁₉Ge₁₈Se₄₅Te₁₈", "nominal_atomic_percent": {"Ge": 18.0, "Sb": 19.0, "Se": 45.0, "Te": 18.0}, "how_its_cells_were_made": "A learned potential (a NEP) cooled 6 melts of about 100 atoms (starting temperature 1200 K) at 0.7 K/ps, under 0.3 GPa, and another, PET-MAD, annealed them. VASP, in r²SCAN+rVV10 without spin, then relaxed each glass's atoms and volume at 0 K. The melts were cooled under a load, which was chosen to bring six trial glasses near their measured densities. So fast a quench leaves more disorder than a real glass has, and the composition may really crystallise or unmix.", "cell": "Number 2 of 6. One cell's values scatter about the glass's.", "atoms_in_the_cell": {"Ge": 18, "Sb": 20, "Se": 46, "Te": 18}, "structure": {"method": "A learned potential's quench, last relaxed in r²SCAN+rVV10 by our DFT code.", "cubic_cell_side_angstrom": 14.796, "positions_angstrom": {"Ge": [[3.14, 10.44, 7.25], [9.75, 1.22, 4.36], [11.22, 8.85, 11.23], [4.44, 3.44, 7.48], [1.83, 3.04, 4.96], [2.96, 14.2, 12.6], [13.4, 6.45, 9.62], [6.86, 4.86, 10.05], [3.55, 6.92, 5.73], [0.42, 1.16, 12.37], [9.3, 12.61, 3.41], [12.15, 10.6, 13.66], [12.69, 11.31, 4.11], [13.76, 0.29, 9.07], [14.24, 3.09, 2.64], [12.77, 3.74, 12.91], [2.91, 9.26, 0.11], [13.97, 13.69, 6.13]], "Sb": [[4.74, 5.24, 13.09], [10.36, 8.74, 3.79], [6.7, 7.88, 14.56], [6.56, 10.05, 3.46], [2.97, 7.38, 9.17], [12.53, 6.5, 6.38], [4.84, 11.28, 11.75], [10.42, 5.94, 0.31], [3.22, 1.2, 1.91], [1.02, 6.35, 2.51], [7.48, 8.64, 10.77], [8.65, 13.8, 11.53], [0.41, 11.69, 0.69], [6.25, 14.44, 14.69], [2.32, 13.56, 6.25], [11.19, 1.57, 1.37], [8.87, 5.05, 4.28], [10.16, 0.14, 8.18], [0.07, 8.0, 13.29], [6.18, 1.38, 4.57]], "Se": [[5.92, 10.34, 9.59], [2.69, 1.75, 12.86], [11.85, 14.06, 10.06], [1.79, 10.08, 12.97], [5.92, 1.64, 7.13], [6.75, 6.95, 8.93], [13.24, 10.15, 11.55], [3.77, 13.22, 14.58], [4.42, 12.43, 7.41], [10.18, 9.32, 13.37], [4.76, 8.79, 6.59], [7.22, 4.83, 12.37], [1.32, 4.08, 1.26], [2.07, 10.27, 2.07], [4.16, 13.54, 10.67], [2.14, 2.79, 7.3], [1.55, 11.15, 5.64], [1.61, 6.71, 6.98], [14.68, 2.12, 10.28], [11.95, 12.27, 6.15], [2.16, 6.99, 14.76], [13.25, 8.28, 8.14], [8.84, 4.16, 9.0], [11.73, 0.19, 3.67], [5.44, 2.0, 0.76], [0.67, 13.6, 12.22], [0.3, 13.2, 8.41], [7.54, 11.77, 1.85], [12.82, 4.65, 8.23], [7.69, 7.9, 2.49], [0.09, 4.69, 4.62], [11.0, 5.4, 2.81], [5.26, 5.24, 6.13], [5.16, 9.86, 0.5], [8.21, 14.54, 5.42], [0.73, 1.25, 3.91], [4.69, 3.8, 9.82], [11.08, 11.07, 2.33], [2.07, 9.81, 9.29], [13.02, 8.99, 4.54], [3.41, 7.09, 3.39], [11.79, 6.54, 11.39], [8.79, 2.07, 2.33], [5.58, 5.77, 0.7], [4.81, 7.7, 12.35], [13.76, 1.75, 14.12]], "Te": [[9.65, 6.98, 6.28], [13.23, 5.58, 0.16], [12.32, 13.2, 13.84], [9.99, 2.2, 10.15], [7.94, 13.34, 8.87], [4.0, 3.37, 3.56], [10.18, 3.43, 13.79], [8.72, 10.58, 5.36], [6.77, 0.95, 12.32], [13.53, 9.39, 0.76], [13.23, 1.38, 6.83], [10.29, 3.24, 5.88], [0.96, 6.08, 10.77], [14.58, 12.89, 3.17], [4.44, 14.07, 3.75], [9.95, 14.07, 0.2], [7.38, 11.73, 12.95], [9.76, 9.73, 9.35]]}}, "density": {"method": "The volume that VASP's r²SCAN+rVV10 gave after the learned potential's quench.", "known_error": "It was about 4% under the measured density in 32 chalcogenide glasses and films.", "g_per_cm3": 4.96}, "thermal_conductivity": {"method": "Calculated by the harmonic theory of Allen and Feldman, in r²SCAN+rVV10 without spin, by our plane-wave PAW DFT code. That relaxed the cell's atoms again at its volume, to 0.003 eV/Å, and found its force constants by perturbation theory, at 300 eV and Γ. They were interpolated to 4×4×4 wavevectors, with the long-ranged forces of the Born charges. A mode's diffusivity sums its couplings to the others by the heat flux, and we gave that sum's delta function a Gaussian's standard deviation of 0.34 meV, which is four spacings of the lower half of the modes. The modes have Bose–Einstein statistics, and the structure is frozen at every temperature. Anharmonicity, the long free paths of sound waves, any electrons' heat and a film's interfaces are left out.", "known_error": "It usually reads low, and it failed its check on changes. For about 35 chalcogenide glasses and films at room temperature, it gave a median of about 0.75 of the measured value, and 0.6 to 1.15 for eight in ten. Most bulk selenides read about 0.7, as did Ge₂Sb₂Te₅, the best-measured film, while one laboratory's films and two Te-rich glasses mostly read high. It followed the changes among bulk Ge–Ga–Se glasses, but among like tellurides it did worse than assuming none. Other temperatures are unchecked, and many such glasses soften or crystallise below 600 K.", "at_300_k_w_per_m_k": 0.138, "along_x_y_and_z_at_300_k_w_per_m_k": [0.142, 0.131, 0.141], "by_temperature_w_per_m_k": {"100 K": 0.128, "150 K": 0.134, "200 K": 0.136, "250 K": 0.138, "300 K": 0.138, "400 K": 0.139, "500 K": 0.139, "600 K": 0.14}}, "dielectric_response": {"method": "Perturbation theory in r²SCAN+rVV10 by our DFT code, on one shifted k-point, with the ions' part from the harmonic modes at Γ. One soft mode can dominate that part in a cell.", "known_error": "These weren't checked against measurements, and defect levels in a quenched cell's gap can inflate them. In 99 chalcogenide cells the electronic constant was a median 6% above that of a method in VASP, and the static one 9%. In this cell, the program warned that the k-points may be too few for this response.", "electronic_dielectric_constant": 9.92, "static_dielectric_constant": 24.7, "mean_born_charges_e": {"Ge": 2.45, "Sb": 2.85, "Se": -1.78, "Te": -1.07}}, "run_times": ["r²SCAN+rVV10 relaxation, perturbation theory with a field and Allen–Feldman sums in our DFT code (102 atoms): 3,536 s on 16 vCPUs (AMD EPYC)."]}